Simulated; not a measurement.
{"subject": "Segregation of Sn in place of Mo to the (112)[1-10] symmetric tilt boundary of MoSi2 (C11b)", "series": ["Guests in place of Mo at the (112)[1-10] symmetric tilt boundary of MoSi2 (C11b), in which the guest changes", "Sn in place of Mo at the grain boundaries of MoSi2 (C11b), in which the boundary changes"], "method": "Plane-wave PAW r²SCAN, at a cutoff of 450 eV, with no spin–orbit coupling, zero-point energy or entropy. The periodic cell has 168 sites and one guest for every 0.82 nm² of the boundary, 9.1 Å from its images. Its size is fixed, and its second boundary, whose atoms are held, is 14.1 Å away. The learned potential PET-MAD proposed forms at the boundary from 24 starts. r²SCAN relaxed 2 of those forms, mostly the likeliest to be lowest. The perfect crystal, in a cell of 81 sites, was searched likewise. Throughout, the perfect crystal included, the guest replaces one Mo atom. It may prefer another sort of site, which isn't compared here. A guest beside a vacancy wasn't tried, and a large one may lie lower there. Relaxations ran to 0.015 eV/Å, looser than the program's default, on 5 k-points with a Gaussian smearing of 0.25 eV. Each energy is a single point on 24 k-points, at a smearing of 0.15 eV, with a search for lower electronic states, extrapolated to no smearing. In those the program solves a few k-points and interpolates to the rest, which isn't its default, and the search's trials take a coarser mesh. The other cells' meshes are about as dense. The other methods are such single points on r²SCAN's lowest structures, scaled to their own volume of MoSi2: PBEsol (300 eV, lengths × 0.9978) and RPBE (300 eV, lengths × 1.0101). Neighbours are an element's atoms up to 1.25 times as far as its nearest. A Bader charge is left out where the program warned that the basins are ill-defined. A segregation energy is a form's energy less that of the guest's lowest form in the perfect crystal, so a negative one means that the boundary binds it. The perfect crystal's lowest form was also relaxed in r²SCAN in a cell of 432 sites. That changes its lowest energy by -0.71 eV in r²SCAN, -0.59 eV in PBEsol and -0.57 eV in RPBE, and the segregation energies count from there. Whether the guest would dissolve or precipitate isn't tested.", "known_errors": "In our tests on 6 cases in conducting compounds, twice the area moved the lowest segregation energy by 0.03 eV on average (3% of the mean size, and at most 0.05 eV), and the change in the work of separation by 0.02 eV on average (2% of the mean size, and at most 0.03 eV). Harder searches on other potentials found a form over 0.05 eV lower, in the bulk or at the boundary, in 1 of 20 random cases, and on the faces in 1 of 20. The wider cells were of NiAl, RuAl and TiN, the searches were in those, ZrN and TaN, and neither had a silicide or an antisite. In MoSi2 and WSi2 a defect's energy can converge slowly with the cell's size. So a weak binding's sign may differ at a lower coverage. ", "lab_check": "Too few measurements could be compared to pass or fail our segregation energies in conducting compounds. Against the only one, a loosely measured free energy in NiAl, r²SCAN bound the guest too strongly, by 438% of the measured size.", "clean_boundary": {"method": "r²SCAN", "crystal": "C11b", "disorientation_deg": 60.05, "energy_J_m2": 1.623, "excess_volume_A": 0.39, "work_of_separation_J_m2": 3.45, "roomiest_hole_radius_A": 2.3, "roomiest_hole_radius_in_the_bulk_A": 1.73, "repeat_in_coincidence_cells": 1, "found_by": "A search of 1,605 trials on interatomic potentials, ranked by the learned PET-MAD, varied the grains' slide, the boundary's number of atoms and its repeat, at the crystal's composition. r²SCAN relaxed the lowest candidates, and this is the lowest of those that ended soundly, or the simplest that ties with it."}, "in_the_perfect_crystal": [{"form": "in place of Mo", "r²SCAN": {"site_without_the_guest": {"neighbours": "10 Si at a mean 2.60 Å and 4 Mo at a mean 3.20 Å", "Voronoi_volume_A3": 13.3}, "guest_to_neighbours_A": {"Si": [2.73, 2.73, 2.77, 2.77, 2.77, 2.77, 2.77, 2.77, 2.77, 2.77], "Mo": [3.22, 3.22, 3.22, 3.23]}, "guest_Voronoi_volume_A3": 15.6, "largest_move_of_the_host_A": 0.17, "guest_Bader_charge_e": 0.43}}], "at_the_boundary": [{"form": "in place of Mo, on the plane (the roomiest site)", "such_places_per_nm2": 4.89, "r²SCAN": {"site_without_the_guest": {"neighbours": "10 Si at a mean 2.69 Å and 4 Mo at a mean 3.37 Å", "Voronoi_volume_A3": 15.6}, "guest_to_neighbours_A": {"Si": [2.68, 2.68, 2.87, 2.87, 2.87, 2.87, 2.88, 2.88, 2.92, 2.92], "Mo": [3.38, 3.38, 3.38, 3.38]}, "guest_Voronoi_volume_A3": 18.1, "largest_move_of_the_host_A": 0.22, "segregation_energy_eV": -2.23}}, {"form": "off its site, 0.7 Å from the plane, with one Mo site (the tightest) left empty 1.5 Å away", "such_places_per_nm2": 9.78, "r²SCAN": {"site_without_the_guest": {"neighbours": "9 Si at a mean 2.59 Å and 4 Mo at a mean 3.27 Å", "Voronoi_volume_A3": 14.5}, "guest_off_that_site_A": 1.52, "guest_to_neighbours_A": {"Si": [2.52, 2.53, 2.73, 2.73, 2.91, 2.98], "Mo": [2.76, 2.76, 2.84]}, "guest_Voronoi_volume_A3": 16.9, "largest_move_of_the_host_A": 0.25, "segregation_energy_eV": -1.02}}], "lowest_form": {"segregation_energy_eV": {"r²SCAN": -2.23, "PBEsol": -2.14, "RPBE": -2.13}, "agreement": "The methods agree on the sign. In r²SCAN, PBEsol and RPBE the boundary binds the guest. They span 0.10 eV, or 4% of the largest."}, "cohesion": {"method": "The cell is parted at the weakest cut that was found for the clean boundary (others may be as weak) by 13 Å of vacuum, with a dipole correction, and relaxed. The change in the work of separation is the guest's energy on the faces less that in its lowest form at the boundary (Rice and Wang's measure), so a positive one strengthens it and a negative one embrittles it. This is ideal brittle parting, with no plasticity, and it matters only as far as the guest gathers there. r²SCAN relaxed 2 of the potential's forms on the faces.", "lab_check": "Too few measurements could be compared to pass or fail our changes to cohesion in conducting compounds. r²SCAN had the right sign for 0 of 2 guests that mechanical tests find to strengthen NiAl's boundaries, or for 2 of 2 with the guest left where the cut finds it. No other compound was checked.", "with_the_guest_in_its_lowest_form_on_or_just_under_either_face": {"form": "in place of Mo, 0.4 Å beneath the outermost plane of a face that ends in Si, though open to the vacuum", "r²SCAN": {"site_without_the_guest": {"neighbours": "7 Si at a mean 2.55 Å and 2 Mo at a mean 3.15 Å"}, "guest_off_that_site_A": 0.38, "guest_to_neighbours_A": {"Si": [2.81, 2.82, 2.82, 2.88, 2.94], "Mo": [3.3, 3.31]}, "largest_move_of_the_host_A": 1.62, "guest_Bader_charge_e": 0.3, "change_in_work_function_eV": -0.21, "segregation_energy_eV": -5.68}, "change_in_work_of_separation_eV_per_guest": {"r²SCAN": -3.45, "PBEsol": -3.45, "RPBE": -3.2}, "at_this_coverage": {"r²SCAN": {"J_m2": -0.68, "percent_of_the_clean_work": -19.6}}, "agreement": "The methods agree on the sign. In r²SCAN, PBEsol and RPBE it lowers the work of separation of the boundary. They span 0.25 eV, or 7% of the largest."}, "with_the_guest_left_where_that_cut_finds_it": "the same form"}, "structure": {"about": "The lowest form at the boundary, relaxed in r²SCAN, in Å, from the guest outwards. The boundary is normal to z.", "cell": [[9.056, 0.0, 0.0], [4.528, 9.035, 0.0], [0.0, 0.0, 28.2]], "atoms": "Sn 0.00 0.00 0.00; Si 0.00 -2.20 1.54; Si 0.00 -2.20 -1.54; Si 0.00 2.47 1.47; Si 0.00 2.47 -1.47; Si -2.38 1.16 -1.12; Si -2.38 1.16 1.12; Si 2.38 1.16 1.12; Si 2.38 1.16 -1.12; Si 0.00 0.07 2.92; Si 0.00 0.07 -2.92; Mo -2.28 -1.06 2.27; Mo -2.28 -1.06 -2.27; Mo 2.28 -1.06 2.27; Mo 2.28 -1.06 -2.27; Si -2.27 -3.36 1.13; Si -2.27 -3.36 -1.13; Si 2.27 -3.36 1.13; Si 2.27 -3.36 -1.13; Mo 0.00 -4.38 0.00; Si -2.27 1.20 3.57; Si -2.27 1.20 -3.58; Si 2.27 1.20 3.58; Si 2.27 1.20 -3.58; Mo 4.53 0.09 0.00; Mo 0.00 -2.19 4.14; Mo 0.00 -2.19 -4.14; Mo -2.27 3.46 2.24; Mo -2.27 3.46 -2.24; Mo 2.27 3.46 2.24; Mo 2.27 3.46 -2.24; Mo 0.00 2.33 4.14; Mo 0.00 2.33 -4.14; Si -4.53 -2.11 1.35; Si -4.53 -2.11 -1.35; Si 0.00 -4.46 2.80; Si 0.00 -4.46 -2.80; Si 4.53 0.09 2.78; Si 4.53 0.09 -2.78; Si 4.53 2.43 1.36; Si 4.53 2.43 -1.36; Si -2.27 -3.32 3.58; Si -2.27 -3.32 -3.58; Si 2.27 -3.32 3.58; Si 2.27 -3.32 -3.58; Si -2.26 -1.06 4.79; Si -2.26 -1.06 -4.79; Si 2.27 -1.06 4.79; Si 2.27 -1.06 -4.79; Si 0.00 0.09 5.47; Si 0.00 0.09 -5.47; Mo -4.53 -4.40 0.00; Si -2.26 3.46 4.78; Si -2.26 3.46 -4.78; Si 2.27 3.46 4.78; Si 2.27 3.46 -4.78; Mo -4.53 -2.18 4.12; Mo -4.53 -2.18 -4.12; Mo 4.53 2.34 4.13; Mo 4.53 2.34 -4.13; Mo -2.26 1.21 6.12; Mo -2.26 1.21 -6.12; Mo 2.27 1.21 6.12; Mo 2.27 1.21 -6.12; Si -4.53 -4.42 -2.76; Si -4.53 -4.42 2.76; Si 0.00 -4.43 5.45; Si 0.00 -4.43 -5.45; Si 4.53 0.09 5.44; Si 4.53 0.09 -5.44; Si 0.00 -2.20 6.75; Si 0.00 -2.20 -6.75; Si 0.00 2.33 6.74; Si 0.00 2.33 -6.74; Mo -2.26 -3.31 6.12; Mo -2.26 -3.31 -6.12; Mo 2.27 -3.31 6.12; Mo 2.27 -3.31 -6.12; Si -2.26 -1.04 7.42; Si -2.26 -1.04 -7.42; Si 2.27 -1.04 7.42; Si 2.27 -1.04 -7.42; Mo 0.00 0.08 8.04; Mo 0.00 0.08 -8.04; Si -4.53 -4.42 5.44; Si -4.53 -4.42 -5.44; Si -4.53 -2.19 6.73; Si -4.53 -2.19 -6.73; Si 4.53 2.32 6.73; Si 4.53 2.32 -6.73; Si -2.26 3.47 7.42; Si -2.26 3.47 -7.42; Si 2.27 3.47 7.42; Si 2.27 3.47 -7.42; Si -2.26 1.19 8.71; Si -2.26 1.19 -8.71; Si 2.27 1.19 8.71; Si 2.27 1.19 -8.71; Mo 0.00 -4.44 8.04; Mo 0.00 -4.44 -8.04; Mo 4.53 0.08 8.03; Mo 4.53 0.08 -8.03; Si -2.26 -3.33 8.71; Si -2.26 -3.33 -8.71; Si 2.27 -3.33 8.71; Si 2.27 -3.33 -8.71; Si 0.00 -2.18 9.38; Si 0.00 -2.18 -9.38; Si 0.00 2.34 9.38; Si 0.00 2.34 -9.38; Mo -4.53 -4.44 8.03; Mo -4.53 -4.44 -8.03; Mo -2.26 -1.06 10.03; Mo -2.26 -1.06 -10.03; Mo 2.27 -1.06 10.03; Mo 2.27 -1.06 -10.03; Si 0.00 0.08 10.56; Si 0.00 0.08 -10.56; Si -4.52 -2.18 9.37; Si -4.52 -2.18 -9.37; Si 4.53 2.34 9.38; Si 4.53 2.34 -9.38; Mo -2.26 3.46 10.03; Mo -2.26 3.46 -10.03; Mo 2.27 3.46 10.03; Mo 2.27 3.46 -10.03; Si 0.00 -4.44 10.56; Si 0.00 -4.44 -10.56; Si 4.53 0.08 10.56; Si 4.53 0.08 -10.56; Si -2.26 1.20 11.37; Si -2.26 1.20 -11.37; Si 2.27 1.20 11.37; Si 2.27 1.20 -11.37; Si -2.26 -3.32 11.37; Si -2.26 -3.32 -11.37; Si 2.27 -3.32 11.37; Si 2.27 -3.32 -11.37; Mo 0.00 -2.18 11.91; Mo 0.00 -2.18 -11.91; Mo 0.00 2.33 11.91; Mo 0.00 2.33 -11.91; Si -4.52 -4.44 10.56; Si -4.52 -4.44 -10.56; Mo -4.52 -2.18 11.91; Mo -4.52 -2.18 -11.91; Mo 4.53 2.33 11.91; Mo 4.53 2.33 -11.91; Si 0.00 0.14 12.97; Si 0.00 0.14 -12.97; Si -2.26 -1.14 12.76; Si -2.26 -1.14 -12.76; Si 2.27 -1.14 12.76; Si 2.27 -1.14 -12.76; Si -2.26 3.38 12.76; Si -2.26 3.38 -12.76; Si 2.27 3.38 12.76; Si 2.27 3.38 -12.76; Si 0.00 -4.38 12.97; Si 0.00 -4.38 -12.97; Si 4.53 0.14 12.97; Si 4.53 0.14 -12.97; Mo -2.26 1.16 14.10; Mo 2.27 1.16 14.10; Si -4.52 -4.38 12.97; Si -4.52 -4.38 -12.97; Mo -2.26 -3.36 14.10; Mo 2.27 -3.36 14.10"}, "run_times": ["relaxations with the learned potential PET-MAD, which propose the guest's sites, 3 runs (81 to 168 atoms): 60 to 354 s each on 16 vCPUs (AMD EPYC).", "r²SCAN relaxation, 11 runs (81 to 168 atoms): 38 to 666 s each on 8 vCPUs (AMD EPYC).", "r²SCAN single point, with a search for lower electronic states, in the DFT code, 4 runs (81 atoms): 231 to 320 s each on 8 vCPUs (AMD EPYC).", "PBEsol stresses of the perfect crystal, for its lattice, in the DFT code (3 atoms): 20 s on 16 vCPUs (AMD EPYC).", "PBEsol single point, with a search for lower electronic states, in the DFT code, 4 runs (81 atoms): 78 to 132 s each on 8 vCPUs (AMD EPYC).", "RPBE stresses of the perfect crystal, for its lattice, in the DFT code (3 atoms): 19 s on 16 vCPUs (AMD EPYC).", "RPBE single point, with a search for lower electronic states, in the DFT code, 4 runs (81 atoms): 98 to 142 s each on 8 vCPUs (AMD EPYC).", "r²SCAN single point, with a search for lower electronic states, in the DFT code, 4 runs (168 atoms): 42 to 83 s each on one H200.", "PBEsol single point, with a search for lower electronic states, in the DFT code, 4 runs (168 atoms): 28 to 33 s each on one H200.", "RPBE single point, with a search for lower electronic states, in the DFT code, 3 runs (168 atoms): 24 to 26 s each on one H200.", "RPBE single point, with a search for lower electronic states, in the DFT code, 3 runs (168 to 432 atoms): 23 to 32 s each on one H100.", "r²SCAN single point, with a search for lower electronic states, in the DFT code, 3 runs (168 to 432 atoms): 58 to 69 s each on one H100.", "rev-vdW-DF2 stresses of the perfect crystal, for its lattice, in the DFT code (3 atoms): 36 s on 16 vCPUs (Intel Xeon).", "rev-vdW-DF2 single point, with a search for lower electronic states, in the DFT code, 2 runs (81 atoms): 112 to 116 s each on 8 vCPUs (AMD EPYC).", "r²SCAN relaxation (432 atoms): 18 s on one H100.", "PBEsol single point, with a search for lower electronic states, in the DFT code, 2 runs (432 atoms): 27 to 35 s each on one H100.", "rev-vdW-DF2 single point, with a search for lower electronic states, in the DFT code, 2 runs (432 atoms): 32 to 34 s each on one H100."]}